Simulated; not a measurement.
{"subject": "Diffusion of one Na adatom on bare cubic TaN(100), distorted", "series": ["Adatoms on bare cubic TaN(100), distorted, in which the adatom changes", "Na adatoms on bare faces of compounds and semiconductors, in which the substrate changes"], "substrate": "The cell has Ta₄₈N₄₈ and one adatom, in 12.41 × 12.41 Å at 90°, and is 20.4 Å high. The slab was cut from the bulk crystal, with 3 atomic layers. The lowest is held at the bulk's places. The best arrangements from annealing with the learned potential PET-MAD-S were at most 0.01 eV lower in DFT. Its lattice constants are r²SCAN+rVV10's. Real cubic TaN has vacancies. This perfect, thin slab distorts, which in r²SCAN+rVV10 lifts one top N in four and lowers the energy by about 0.17 eV for each top Ta. That pattern is this cell's, not a measured one, and another functional or an adsorbate can change it. The clean slab was relaxed in each semilocal method, also from one random shake, which found nothing lower by over 0.02 eV.", "method": {"rev-vdW-DF2": "Plane-wave PAW in the DFT code, with a cutoff of 510 eV (the middle of a smooth one), 3 × 3 k-points centred on Γ, Gaussian smearing of 0.15 eV extrapolated to zero, and a dipole correction. Sites and saddles were run without spin, unless a test of each found a lower magnetic state. Each site and saddle is converged to 0.03 eV/Å on DFT's own forces, and each saddle's DFT curvature along its path is negative or nearly zero, unless a doubt says otherwise. Forces had an SCF tolerance of 1e-6 eV an atom, which is looser than the default. Each energy had the default, and the program's search for lower electronic states. In a magnetic slab that search keeps the order of the slab's moments.", "r²SCAN+rVV10": "Converged in the same way in the same cell, with a cutoff of 510 eV. rev-vdW-DF2's points didn't give its barriers, so it had a search of its own, from those paths.", "RPBE": "Converged in the same way in the same cell, with a cutoff of 510 eV. rev-vdW-DF2's points didn't give its barriers, so it had a search of its own, from those paths.", "search": "The learned potential PET-MAD-S v1.6.0 and then PET-OMat-S v1.0.0, corrected to this case's 79 rev-vdW-DF2 points, proposed the structures. From 21 unlike places it found 4 sites and traced 6 paths between sites. Exchange with the surface's atoms isn't covered. Every energy here is DFT's, but which sites a saddle joins, and the stability of each point in other directions, rest on that corrected potential.", "left_out": "The energies have no zero-point or thermal part, and no spin–orbit coupling. The cell is neutral, and the surface has no defects but those named."}, "known_errors": ["Against 87 measured barriers on flat faces, mostly of metals, r²SCAN+rVV10's median error is 26% (0.08 eV), more often too high than too low, which misses our mark of 20%. Between cases that share an adatom or a substrate and differ by over 0.1 eV, it has the right order in 169 of 186 pairs, with a mean error of 47% of the mean difference. The measurements have errors too, and those of different laboratories sometimes differ severalfold. Only 9 of them aren't on metals (Ge(001), Si(001), TiO2(110), graphene), and there the median error is 31% (0.09 eV), or 26% in PBEsol.", "Against 26 measured adsorption energies of metal atoms, nearly all on metals, r²SCAN+rVV10's median error is 26% (0.53 eV; always guessing the measured median gives 15%), and it binds too strongly in 21. That misses our mark of 10%.", "A harder search from other starts, begun on another potential, was made for 19 random cases of this sort (4 slower ones, on the less symmetric faces above all, had not ended, and may do worse). It changed 1 of 18 barriers by over 0.03 eV (+0.12 eV), and 3 more had a value in only one of the searches. Rearranged structures are only met by chance, and it met one over 0.1 eV below the usual search's lowest in 4 of those cases. In one its lowest site was 0.1 eV (3%) lower.", "Thicker or wider slabs of this sort weren't tried with an adatom."], "meanings": "An adsorption energy is from the clean slab and the free atom, and is negative where the atom binds. A barrier for hopping is the highest saddle on the lowest route that was found from the adatom's lowest site to a copy of it, less that site's energy. A structure counts as rearranged, and not as a site, if an atom of the slab has left its place, or if the adatom lies over 2 Å below where it would touch the slab from above (by covalent radii).", "doubts": ["Some of these results are doubtful; see the notes after them."], "energies_eV": {"barrier for hopping, in the easiest direction": {"rev-vdW-DF2": 0.131, "r²SCAN+rVV10": 0.165}, "barrier for hopping, in any other direction": {"rev-vdW-DF2": 0.159, "r²SCAN+rVV10": 0.208}, "adsorption energy": {"rev-vdW-DF2": -1.19, "r²SCAN+rVV10": -1.159, "RPBE": -0.853}}, "not_found": ["RPBE has no barrier for hopping in the easiest direction, as it didn't converge on the starting site.", "RPBE has no barrier for hopping in any other direction, as it didn't converge on the starting site."], "agreement_between_methods": ["The barrier for hopping spans 0.034 eV among these 2 methods, or 23% of their mean size.", "The adsorption energy spans 0.337 eV among these 3 methods, or 32% of their mean size.", "They agree on the sign of each energy that more than one of them gives."], "rates_per_second": {"about": "At 25, 100, 250 and 400 °C, for crossing one copy of that saddle from the site that its barrier counts from, by transition-state theory with no tunnelling or recrossing. Every method takes rev-vdW-DF2's prefactors, which treat the adatom alone, on a held slab, as a quantum harmonic oscillator. The prefactors haven't been checked against measurements, and an error of 0.1 eV in a barrier changes a rate 49-fold at 25 °C and 5.6-fold at 400 °C.", "hopping, in the easiest direction": {"prefactor": "2.2e12, 2.2e12, 2.2e12, 2.2e12 (from vibrations of 1.9, 2.0 and 4.7 THz at the site, and 2.1 and 3.8 THz across the saddle)", "note": "The barrier is under 3 kT from 250 °C in rev-vdW-DF2, and from 400 °C in r²SCAN+rVV10. The motion is then no longer by separate hops, and the rate is only a scale.", "rev-vdW-DF2": "1.3e10, 3.7e10, 1.2e11, 2.3e11", "r²SCAN+rVV10": "3.6e9, 1.3e10, 5.6e10, 1.3e11", "fastest_over_slowest": "3.8, 2.9, 2.1, 1.8"}, "hopping, in any other direction": {"prefactor": "2.1e12, 2.1e12, 2.1e12, 2.1e12 (from vibrations of 1.9, 2.0 and 4.7 THz at the site, and 2.1 and 3.9 THz across the saddle)", "note": "The barrier is under 3 kT from 400 °C in rev-vdW-DF2. The motion is then no longer by separate hops, and the rate is only a scale.", "rev-vdW-DF2": "4.4e9, 1.5e10, 6.3e10, 1.4e11", "r²SCAN+rVV10": "6.5e8, 3.3e9, 2.1e10, 5.9e10", "fastest_over_slowest": "6.7, 4.6, 3, 2.3"}}, "routes_in_rev-vdW-DF2": {"barrier for hopping, in the easiest direction": "On the corrected potential the route has 2 moves, of 3.1 and 3.1 Å, and advances by (0.0, 6.2) Å.", "barrier for hopping, in any other direction": "On the corrected potential the route has 6 moves, of 2.9, 3.3, 3.1, 3.3, 2.9 and 3.1 Å, and advances by (12.4, 6.2) Å."}, "sites_and_saddles_in_rev-vdW-DF2": {"lowest site": {"nearest_neighbours_A": "1 N at 2.50, 2 Ta at 3.44, 2 Ta at 3.48", "height_over_the_clean_slab's_outermost_atom_A": 2.14, "most_displaced_atom_of_the_slab": "Ta, by 0.04 Å", "adatom's_Bader_charge_e": 0.67, "adatom's_Hirshfeld_moment_muB": 0.0, "change_in_the_work_function_eV": -0.46, "atoms_around_the_adatom_A": "Na 0.00 0.00 0.00; N -0.10 0.00 -2.50; Ta 1.53 -1.65 -2.60; Ta 1.53 1.65 -2.60; Ta -1.76 -1.49 -2.60; Ta -1.76 1.49 -2.60; N 2.96 0.00 -2.29; N -3.27 0.00 -2.17; N -0.12 -3.11 -2.49; N -0.12 3.11 -2.49"}, "saddle of the hop in the easiest direction": {"energy_over_the_lowest_site_eV": 0.131, "nearest_neighbours_A": "1 N at 3.13, 1 N at 3.14, 2 Ta at 3.27", "height_over_the_clean_slab's_outermost_atom_A": 2.37, "most_displaced_atom_of_the_slab": "Ta, by 0.04 Å", "adatom's_Bader_charge_e": 0.62, "adatom's_Hirshfeld_moment_muB": 0.0, "change_in_the_work_function_eV": -0.55, "adatom's_rough_share_of_the_motion_along_the_path": 0.97, "atoms_around_the_adatom_A": "Na 0.00 0.00 0.00; N 0.01 1.55 -2.72; N -0.01 -1.57 -2.72; Ta 1.65 -0.09 -2.82; Ta -1.65 0.07 -2.82; N -3.15 1.55 -2.39; N 3.15 -1.57 -2.38; N 3.08 1.54 -2.50; N -3.08 -1.56 -2.50"}, "saddle of the hop in another direction": {"energy_over_the_lowest_site_eV": 0.159, "nearest_neighbours_A": "1 N at 3.00, 1 N at 3.09, 1 Ta at 3.26, 1 Ta at 3.27", "height_over_the_clean_slab's_outermost_atom_A": 2.38, "most_displaced_atom_of_the_slab": "Ta, by 0.04 Å", "adatom's_Bader_charge_e": 0.63, "adatom's_Hirshfeld_moment_muB": 0.0, "change_in_the_work_function_eV": -0.56, "adatom's_rough_share_of_the_motion_along_the_path": 0.98, "atoms_around_the_adatom_A": "Na 0.00 0.00 0.00; N -1.65 0.01 -2.50; N 1.45 0.01 -2.72; Ta -0.15 -1.57 -2.85; Ta -0.15 1.59 -2.85; N -1.60 -3.10 -2.37; N -1.60 3.12 -2.37"}, "other site 1": {"energy_over_the_lowest_site_eV": 0.013, "nearest_neighbours_A": "1 N at 2.50, 2 Ta at 3.44, 2 Ta at 3.48", "height_over_the_clean_slab's_outermost_atom_A": 2.13, "most_displaced_atom_of_the_slab": "N, by 0.12 Å", "adatom's_Bader_charge_e": 0.67, "adatom's_Hirshfeld_moment_muB": 0.0, "change_in_the_work_function_eV": -0.45, "atoms_around_the_adatom_A": "Na 0.00 0.00 0.00; N -0.08 0.00 -2.49; Ta 1.57 -1.63 -2.59; Ta 1.57 1.63 -2.59; Ta -1.71 -1.57 -2.60; Ta -1.71 1.57 -2.60; N 3.00 0.00 -2.25; N -3.21 0.00 -2.27; N -0.06 -3.11 -2.44; N -0.06 3.11 -2.44"}, "other site 2": {"energy_over_the_lowest_site_eV": 0.061, "nearest_neighbours_A": "1 N at 2.43, 1 Ta at 3.52, 1 Ta at 3.53, 1 Ta at 3.54, 1 Ta at 3.55", "height_over_the_clean_slab's_outermost_atom_A": 2.31, "most_displaced_atom_of_the_slab": "Ta, by 0.03 Å", "adatom's_Bader_charge_e": 0.68, "adatom's_Hirshfeld_moment_muB": 0.0, "change_in_the_work_function_eV": -0.55, "atoms_around_the_adatom_A": "Na 0.00 0.00 0.00; N -0.03 -0.01 -2.43; Ta 1.42 1.63 -2.78; Ta 1.42 -1.64 -2.78; Ta -1.55 1.56 -2.78; Ta -1.55 -1.56 -2.78; N -0.10 3.10 -2.32; N -0.10 -3.11 -2.32; N 3.04 -0.01 -2.65; N -3.15 0.00 -2.63"}}, "in_the_other_searches": {"r²SCAN+rVV10": {"lowest site": {"nearest_neighbours_A": "1 N at 2.46, 2 Ta at 3.38, 1 Ta at 3.45, 1 Ta at 3.46", "size_of_the_adatom's_moment_muB": 0.02}, "saddle of the easiest hop": {"nearest_neighbours_A": "1 N at 2.49, 1 N at 2.99, 1 Ta at 3.16, 1 Ta at 3.22", "size_of_the_adatom's_moment_muB": 0.13}}, "RPBE": {"lowest site": {"nearest_neighbours_A": "1 N at 2.56, 2 Ta at 3.50, 2 Ta at 3.51", "size_of_the_adatom's_moment_muB": 0.0}}}, "clean_surface": {"work_function_eV": {"rev-vdW-DF2": 3.69, "r²SCAN+rVV10": 3.33, "RPBE": 3.24}, "top_layer's_d_band_centre_from_the_Fermi_level_eV": {"rev-vdW-DF2": {"Ta": 0.46}}, "largest_Hirshfeld_moment_of_an_atom_muB": {"rev-vdW-DF2": 0.0, "r²SCAN+rVV10": 0.34, "RPBE": 0.0}}, "free_atom": {"moment_muB": {"rev-vdW-DF2": 1.0, "r²SCAN+rVV10": 1.0, "RPBE": 1.0}}, "notes_on_the_results": {"doubts": ["The search in RPBE stopped at its limit of paths or time, with rival routes untraced, so a barrier may be too high, and the direction that is called the easiest is only the easiest that was found.", "For the saddle of the hop in another direction, the program warned in r²SCAN+rVV10 that it couldn't confirm the electronic state as the lowest.", "The clean slab is magnetic in r²SCAN+rVV10 (up to 0.34 μB on an atom), but not in rev-vdW-DF2 and RPBE. That magnetism may be an error of the functional, which its values then carry."]}, "run_times": ["r²SCAN+rVV10 relaxation of a clean slab (96 atoms): 7,028 s on 16 vCPUs (AMD EPYC).", "rev-vdW-DF2 relaxation of a clean slab, 2 runs (96 atoms): 578 to 790 s each on 16 vCPUs (AMD EPYC).", "search for sites and paths on the learned potential PET-MAD-S v1.6.0 (97 atoms): 295 s on 8 vCPUs (AMD EPYC).", "rev-vdW-DF2 single points that steer the search in the DFT code, 10 runs (97 atoms): 19 to 33 s each on one H100.", "search for sites and paths on the learned potential PET-OMat-S v1.0.0, corrected to the DFT points so far, 13 runs (97 atoms): 145 to 2,878 s each on 8 vCPUs (AMD EPYC, Intel Xeon).", "rev-vdW-DF2 points that settle a minimum, and its search for lower states, in the DFT code, 3 runs (97 atoms): 53 to 73 s each on one H100.", "rev-vdW-DF2 points that settle a saddle, and its search for lower states, in the DFT code, 6 runs (97 atoms): 54 to 101 s each on one H100.", "rev-vdW-DF2 single point of a clean slab, with the search for lower states, in the DFT code (96 atoms): 542 s on 16 vCPUs (AMD EPYC).", "rev-vdW-DF2 states of a free atom in the DFT code (1 atoms): 24 s on 8 vCPUs (AMD EPYC).", "rev-vdW-DF2 single points for the adatom's vibrations in the DFT code, 3 runs (97 atoms): 32 to 34 s each on one H100.", "r²SCAN+rVV10 single point of a clean slab, with the search for lower states, in the DFT code (96 atoms): 89 s on one H100.", "r²SCAN+rVV10 states of a free atom in the DFT code (1 atoms): 128 s on 8 vCPUs (Intel Xeon).", "r²SCAN+rVV10 points that settle a minimum, and its search for lower states, in the DFT code, 5 runs (97 atoms): 156 to 273 s each on one H100.", "r²SCAN+rVV10 points that settle a saddle, and its search for lower states, in the DFT code, 13 runs (97 atoms): 68 to 271 s each on one H100.", "r²SCAN+rVV10 single points that steer the search in the DFT code, 19 runs (97 atoms): 27 to 78 s each on one H100.", "search for sites and paths on the learned potential PET-OMat-S v1.0.0, corrected to the DFT points so far, 13 runs (97 atoms): 740 to 7,265 s each on 16 vCPUs (AMD EPYC, Intel Xeon).", "RPBE relaxation of a clean slab, 2 runs (96 atoms): 728 to 980 s each on 16 vCPUs (AMD EPYC).", "RPBE single point of a clean slab, with the search for lower states, in the DFT code (96 atoms): 894 s on 16 vCPUs (AMD EPYC).", "RPBE states of a free atom in the DFT code (1 atoms): 34 s on 8 vCPUs (Intel Xeon).", "RPBE points that settle a minimum, and its search for lower states, in the DFT code, 13 runs (97 atoms): 69 to 164 s each on one H100.", "RPBE points that settle a saddle, and its search for lower states, in the DFT code, 26 runs (97 atoms): 26 to 346 s each on one H100.", "RPBE single points that steer the search in the DFT code, 30 runs (97 atoms): 11 to 36 s each on one H100."]}